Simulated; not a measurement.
{"formula": "InVO4", "space_group": "Cmcm", "property": "point defect", "of": {"defect": "Sn on In's site"}, "method": {"name": "HSE06 supercell at one k-point, with the atoms held where r²SCAN left them after a search in PBEsol, and corrected for its size", "program": "VASP 6.6.1, with our DFT code for the band gap and the permittivities, and pydefect 0.10.1 for the correction", "known_error": "Twenty donors' levels were 0.13 eV from measured ones on average, but the eight deeper than 0.1 eV were 0.3 off and the worst 1.2."}, "notes": ["Charges from +1 to −1 were calculated, in a supercell of 72 atoms whose images lie 9.6 Å apart. There, at one mean-value k-point, away from Γ, VASP relaxed nine defect structures with PBEsol, and then, with r²SCAN, the best at each charge that the defect held. A relaxation stops, often at its first step in the second functional, once it is predicted to gain under 4 meV more in the first or 8 meV in the second, and that gain is counted. One that runs out of steps may have up to 50 meV left. The size correction (after Kumagai and Oba) uses a static permittivity of 7.9 to 10.8 by axis.", "Only the nearest neighbours are listed, so longer bonds may be left out.", "In such a compound of V, HSE06's gap may be too wide as well as too narrow, and the levels' depths err with it.", "The remaining notes are on the crystal's structure and ground state.", "In our tests on thirteen oxides of pentavalent V, the gap in r²SCAN was from 13% narrower than the measured one to 30% wider, and more often wider."], "structure": {"cell": {"a": 5.745, "b": 8.523, "c": 6.645}, "sites": [["In", "4a", 0, 0, 0], ["V", "4c", 0, 0.3599, 0.25], ["O", "8f", 0, 0.248, 0.0458], ["O", "8g", 0.2431, 0.9752, 0.25]], "relaxed_in": "r²SCAN", "starting_structure": "a measured one from the Crystallography Open Database"}, "values": {"host_band_gap_eV": 4.71, "stable_charges": [1, -1], "transition_levels": [{"charges": "+1/-1", "above_valence_band_eV": 3.93, "below_conduction_band_eV": 0.78}]}, "ground_state": {"method": "r²SCAN", "program": "our DFT code", "energy_above_hull_meV_per_atom": 0, "magnetic_order": "none"}, "notes_on_the_results": {"notes": ["VASP then ran HSE06 on three of the defect's structures and on the perfect cell, with the atoms held. Those are the states that were stable in r²SCAN or might become so, and the hybrid hasn't tested any other charge. The valence-band top is the perfect cell's highest level, moved by r²SCAN's step from its k-point to the true top, and the gap of 4.7 eV is HSE06's by our DFT code.", "As the Fermi level rises through the gap, the defect's charge goes from +1 to −1. (+1/−1) lies 3.93 eV above the valence-band top and 0.78 eV below the conduction-band bottom. It takes more than one electron at once (negative U), and there the charge 0 lies 0.10 eV higher.", "Counting from the valence-band top, the study from r²SCAN's energies, in the same gap, has (+1/0) at 3.81 eV; (0/−1) at 3.91 eV.", "At a charge of +1, it has 6 O at 2.05 to 2.09 Å, where In had 6 O at 2.14 to 2.18 Å. At a charge of −1, it has 6 O at 2.29 to 2.33 Å, where In had 6 O at 2.14 to 2.18 Å."]}, "run_times": {"this_property": ["Our DFT code, r²SCAN single point (12 atoms, 60 k-points): 9 s on 4 vCPUs (Intel Xeon Platinum 8375C).", "Our DFT code, HSE06 single point with band energies (12 atoms, 45 k-points, bands at 1 k-point): 47 s on 16 vCPUs (Intel Xeon).", "Our DFT code, r²SCAN single point with band energies (12 atoms, 180 k-points, bands at 4 k-points): 18 s on 4 vCPUs (Intel Xeon).", "Our DFT code, r²SCAN DFPT Γ-point phonons, permittivity and Born charges with their ground state (12 atoms, 60 k-points, further k-points of its own for the field's response): 28 s on 16 vCPUs (AMD EPYC).", "pydefect, finite-size charge corrections, 10 runs: 2 to 3 s each on 4 vCPUs (AMD EPYC), summing to 23 s.", "Its runs, timed or not, include those on the perfect crystal, and the semilocal search for the defect's structures."]}}